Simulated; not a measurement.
{"formula": "Mg4RuPtSi2", "space_group": "P-6m2", "property": "plasma frequency and Fermi velocity", "method": {"name": "r²SCAN", "program": "The DFT code and BoltzTraP2 26.3.1", "known_error": "In our tests on 28 metals, its plasma frequencies missed the measured ones by 13% in the median and were mostly too high, most of all in the magnets Fe and FeSn, at 1.7 and 2.6 times the measured."}, "notes": ["BoltzTraP2 interpolated the bands from 312 irreducible k-points. The sums over the Fermi surface are at 300 K, without spin–orbit coupling. The plasma frequency is Drude's, unscreened. All electrons are taken to have one mean free path λ, which isn't calculated. Correlations that make electrons heavier are left out."], "values": {"plasma_frequency_eV": 4.92, "rms_fermi_velocity_1e5_m_per_s": 9.33, "resistivity_times_mean_free_path_1e-16_ohm_m2": 19.9, "lowest_plasma_frequency_eV": 0.51, "highest_plasma_frequency_eV": 6.02, "resistivity_times_mean_free_path_along_best_axis_1e-16_ohm_m2": 13.3, "resistivity_times_mean_free_path_along_worst_axis_1e-16_ohm_m2": null}, "structure": {"cell": {"a": 4.189, "c": 8.893}, "sites": [["Mg", "2g", 0, 0, 0.3319], ["Mg", "2h", "1/3", "2/3", 0.1623], ["Ru", "1a", 0, 0, 0], ["Pt", "1d", "1/3", "2/3", 0.5], ["Si", "1e", "2/3", "1/3", 0], ["Si", "1f", "2/3", "1/3", 0.5]], "relaxed_in": "r²SCAN", "starting_structure": "a calculated one from the Open Quantum Materials Database"}, "ground_state": {"method": "r²SCAN", "program": "dft", "energy_above_hull_meV_per_atom": 8, "magnetic_order": "none"}, "notes_on_the_results": {"notes": ["The plasma frequency is 6.02 eV in the ab plane and 0.51 along c, with a root mean square of 4.92. On their own k-mesh, these sums have 0.18 states per eV and atom at the Fermi level.", "The resistivity times λ is 13.3 × 10⁻¹⁶ Ω m² in the ab plane and 1500 along c, with a harmonic mean of 19.9. A product of over 999 isn't given as a value, since it is only rough, and the k-mesh's noise can make it far too low."]}, "run_times": {"this_property": ["r²SCAN single point with band energies, 2 runs (8 atoms, 500 k-points): 19 s (bands at 64 k-points) and 28 s (bands at 150 k-points) on 4 vCPUs (AMD EPYC).", "r²SCAN single point with band energies, 3 runs (8 atoms, 500 k-points): from 12 s (bands at 320 k-points) to 14 s (bands at 312 k-points) on 16 vCPUs (AMD EPYC), summing to 38 s.", "BoltzTraP2, band interpolation and Boltzmann transport, 3 runs (8 atoms, 5 bands): from 8 s (64 irreducible k-points) to 8 s (312 irreducible k-points) on 4 vCPUs (AMD EPYC), summing to 24 s.", "Together these used 15 vCPU-minutes."]}}